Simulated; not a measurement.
{"formula": "Rb2ZnGeS4", "space_group": "Fddd", "property": "spin–orbit splittings at the band edges", "method": {"name": "r²SCAN with spin–orbit coupling", "program": "dft", "known_error": "In our tests on 11 semiconductors with no atom heavier than tellurium, r²SCAN's split-off energies were typically 5% under the measured ones (in Carrier and Wei, arXiv:cond-mat/0403409), while its gaps are usually too narrow, and its spin splittings have had only one test against measurement (Sakano et al., arXiv:1205.3005)."}, "notes": ["The bands, and so the gap, were made self-consistent with spin–orbit coupling, with no atom moved.", "The crystal has an inversion, which with time reversal keeps every level twofold, so no band's spins are split.", "The remaining notes are on the crystal's structure and ground state.", "The gap in r²SCAN+rVV10 is typically 20 to 30% too narrow, by our tests."], "structure": {"origin_choice": 2, "cell": {"a": 5.882, "b": 13.15, "c": 22.743}, "sites": [["Rb", "16g", 0.125, 0.125, 0.444], ["Zn", "8a", 0.125, 0.125, 0.125], ["Ge", "8b", 0.125, 0.125, 0.625], ["S", "32h", 0.107, 0.2812, 0.9297]], "relaxed_in": "r²SCAN+rVV10", "starting_structure": "a calculated one from the Alexandria database"}, "values": {"r²SCAN_gap_without_the_coupling_eV": 3.3, "r²SCAN_gap_with_the_coupling_eV": 3.3, "valence_top_at": "Γ", "conduction_bottom_at": "Γ", "valence_spin_splitting_meV": 0, "valence_spin_splitting_coefficient_α_eV_Å": 0, "conduction_spin_splitting_meV": 0, "conduction_spin_splitting_coefficient_α_eV_Å": 0}, "ground_state": {"method": "r²SCAN+rVV10", "program": "dft", "energy_above_hull_meV_per_atom": 13, "magnetic_order": "none"}, "notes_on_the_results": {"notes": ["Without the coupling, neither edge is a threefold level that lies clear of the other bands, so no split-off energy is given."]}, "run_times": {"this_property": ["r²SCAN single point, 2 runs (16 atoms): 15 s (20 k-points) and 24 s (120 k-points) on 4 vCPUs (Intel Xeon).", "r²SCAN single point with band energies (16 atoms, 20 k-points, bands at 42 k-points): 6 s on 16 vCPUs (AMD EPYC).", "r²SCAN single point with band energies, 2 runs (16 atoms, 20 k-points): 25 s (bands at 20 k-points) and 26 s (bands at 15 k-points) on 4 vCPUs (Intel Xeon).", "r²SCAN+SOC single point with band energies (16 atoms, 20 k-points, with a search for the band edges over many further k-points): 17 s on 16 vCPUs (AMD EPYC).", "Together these used 12 vCPU-minutes."]}}